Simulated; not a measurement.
{"formula": "ZnIn2Se2S2", "space_group": "P1", "property": "point defect", "of": {"defect": "S vacancy", "site": ["S", "1a", 0.6189, 0.0925, 0.7507]}, "method": {"name": "HSE06 supercell at one k-point, with the atoms held where r²SCAN+rVV10 left them after a search in PBEsol, and corrected for its size", "program": "VASP 6.6.1, with our DFT code for the band gap and the permittivities, and pydefect 0.10.1 for the correction", "known_error": "Seven anion vacancies' levels were 0.5 eV from measured ones on average."}, "notes": ["Charges from +2 to −2 were calculated, in a supercell of 49 atoms whose images lie 10.5 Å apart. There, at one mean-value k-point, away from Γ, VASP relaxed 14 defect structures with PBEsol, and then, with r²SCAN+rVV10, the best at each charge that the defect held. A relaxation stops, often at its first step in the second functional, once it is predicted to gain under 4 meV more in the first or 8 meV in the second, and that gain is counted. One that runs out of steps may have up to 50 meV left. The size correction (after Kumagai and Oba) uses a static permittivity of 9.3 to 10.2 by axis. Of two sites it is on the one that is lowest at a charge of +2, by 0.01 eV in PBEsol. Its other charges were started only there, and on another site its levels may differ.", "The remaining notes are on the crystal's structure and ground state.", "The gap in r²SCAN+rVV10 is typically 20 to 30% too narrow, by our tests."], "structure": {"cell": {"a": 5.554, "b": 5.603, "c": 6.878, "alpha": 113.34, "beta": 113.83, "gamma": 89.97}, "sites": [["Zn", "1a", 0, 0, 0], ["In", "1a", 0.5019, 0.4864, 0.0034], ["In", "1a", 0.7421, 0.2404, 0.5018], ["Se", "1a", 0.1322, 0.6447, 0.7328], ["Se", "1a", 0.9236, 0.8591, 0.2698], ["S", "1a", 0.3499, 0.3689, 0.2528], ["S", "1a", 0.6189, 0.0925, 0.7507]], "relaxed_in": "r²SCAN+rVV10", "starting_structure": "a calculated one from the Open Quantum Materials Database"}, "values": {"host_band_gap_eV": 2.18, "stable_charges": [2, 0], "transition_levels": [{"charges": "+2/0", "above_valence_band_eV": 0.71, "below_conduction_band_eV": 1.48}]}, "ground_state": {"method": "r²SCAN+rVV10", "program": "our DFT code", "energy_above_hull_meV_per_atom": 18, "magnetic_order": "none"}, "notes_on_the_results": {"notes": ["VASP then ran HSE06 on five of the defect's structures and on the perfect cell, with the atoms held. Those are the states that were stable in r²SCAN or might become so, and the hybrid hasn't tested any other charge. The valence-band top is the perfect cell's highest level, moved by r²SCAN's step from its k-point to the true top, and the gap of 2.2 eV is HSE06's by our DFT code.", "As the Fermi level rises through the gap, the defect's charge goes from +2 to 0. (+2/0) lies 0.71 eV above the valence-band top and 1.48 eV below the conduction-band bottom. It takes more than one electron at once (negative U), and there the charge +1 lies 0.44 eV higher. No negative state was found to be stable in the gap (though the crossing (0/−1) lies only 0.29 eV inside the conduction band).", "Counting from the valence-band top, the study from r²SCAN+rVV10's energies, in the same gap, has (+2/0) at 0.55 eV.", "At a charge of +2, its nearest Zn (at first 2.34 Å away) moves about 0.7 Å outwards, and its 2 nearest In (at first 2.48 Å away) move about 0.7 Å outwards. At a charge of 0, its nearest Zn (at first 2.34 Å away) moves about 0.6 Å outwards, and its 2 nearest In (at first 2.48 Å away) move about 0.45 Å inwards."]}, "run_times": {"this_property": ["Our DFT code, r²SCAN single point (7 atoms, 4×4×4 k-mesh): 13 s on 4 vCPUs (AMD EPYC).", "Our DFT code, r²SCAN single point (7 atoms, 294 k-points): 16 s on 16 vCPUs (AMD EPYC).", "Our DFT code, r²SCAN single point with band energies (7 atoms, 4×4×4 k-mesh, bands at 202 k-points): 14 s on 16 vCPUs (AMD EPYC).", "Our DFT code, r²SCAN single point with band energies (7 atoms, 4×4×4 k-mesh, bands at 7 k-points): 12 s on 4 vCPUs (AMD EPYC).", "Our DFT code, HSE06 single point (7 atoms, 4×4×4 k-mesh): 50 s on 16 vCPUs (AMD EPYC).", "Our DFT code, r²SCAN single point with band energies (7 atoms, 150 k-points, bands at 4 k-points): 27 s on 4 vCPUs (Intel Xeon).", "Our DFT code, r²SCAN DFPT Γ-point phonons, permittivity and Born charges with their ground state (7 atoms, 96 k-points, 294-point k-mesh for the density and further k-points of its own for the field's response): 85 s on 16 vCPUs (AMD EPYC).", "pydefect, finite-size charge corrections, 19 runs: 2 to 3 s each on 4 vCPUs, summing to 44 s.", "Its runs, timed or not, include those on the perfect crystal, and the semilocal search for the defect's structures."]}}